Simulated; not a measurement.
{"material": "amorphous SiO₂/largely crystalline HfO₂ with an oxide layer of 50% Sc and 50% Tc", "family": "dipole layers between amorphous silica and largely crystalline hafnia", "design": {"dopant": "Sc", "codopant": "Tc", "share": 50}, "added_cations_1e14_per_cm2": {"Sc": 3.63, "Tc": 3.63}, "method": "Learned potentials made this structure. NEP89 quenched the two films, and PET-MAD relaxed them, and then, with every mass set to 25 u, melted the middle of the stack at 5000 K, held it at 3200 K for 4.5 ps, cooled it to 1400 K in 9 ps and then to 100 K, and relaxed it. r²SCAN at 500 eV (PAW, Γ point, dipole correction) then relaxed it for up to 12 steps, towards 0.12 eV/Å. Atoms tagged 0 stayed where the potentials put them, and those tagged 2 moved as one body. The undoped stacks' and crystalline oxides' values were calculated beforehand in the DFT code, with the same PAW files. A threshold shift is the vacuum step of a blank, which is the same stack with a layer of HfO₂, less this stack's. In trials with Tc alone, no chain of bonds joined the silica to the hafnia in 8 of 11 cells. The shift of such a cell is that of two separate faces with the oxide between them, and not of a bonded gate stack.", "check_against_measurements": "This method missed its check: for six elements, differences between mean shifts were 0.32 V off, where 0.25 was allowed and predicting no change gives 0.44. That supports a large change's direction, and not its size. The other quantities are unchecked. Measured with Sc alone, in other stacks: −0.05 V for a whole film of its oxide, with fixed charge taken out (Adachi et al., ECS Transactions 11(4), 157, 2007). No measured shift was compared for Tc.", "limits": "There is no silicon channel, gate metal or fixed charge, and the layer was put at the interface by hand. The potentials have no explicit long-range electrostatics. PET-MAD's energies favour large dipoles more than r²SCAN's do, so it probably exaggerates differences between layers. The slab's free faces can set its gap. The melt's height is fixed by an assumed volume for each oxide, which the added thickness mostly repeats.", "note": "This is one small glass. Its step scatters from glass to glass by 0.6 to 1.2 V, depending on the layer, so only the mean of many is a prediction. A state's shares are as the DFT code divides it among the atoms, and another division would give other shares.", "zero_of_the_shifts": "The blank only adds HfO₂ to HfO₂, which should shift nothing, yet its vacuum step lies 0.26 ± 0.05 V from that of the stack with no layer, for an unknown cause. So the zero of these shifts is unsure by about that much, and those from the blank were mostly more negative than the measured ones. This layer's mean shift is negative from the blank and positive from the stack with no layer, so the calculation doesn't show which way it moves a threshold.", "threshold_shift_of_all_cells_V": {"mean": -0.241, "standard_error": 0.084, "cells": 105, "mean_from_the_stack_with_no_layer": 0.039}, "r2SCAN": {"vacuum_step_hafnia_less_silica_eV": -1.354, "slab_gap_eV": 1.127, "highest_filled_state_shares": {"O": 0.92, "Si": 0.01, "Hf": 0.01, "Sc": 0.05, "Tc": 0.01}, "lowest_empty_state_shares": {"O": 0.48, "Si": 0.01, "Hf": 0.02, "Sc": 0.0, "Tc": 0.5}, "threshold_shift_V": 0.088, "largest_force_left_eV_per_angstrom": 0.111, "dopants": {"Sc": {"effective_coordination_number": 4.61, "oxygen_bond_angstrom": 2.066, "share_of_its_oxygens_on_Si": 0.33, "share_of_its_oxygens_on_Hf": 0.5}, "Tc": {"effective_coordination_number": 3.87, "oxygen_bond_angstrom": 1.724, "share_of_its_oxygens_on_Si": 0.18, "share_of_its_oxygens_on_Hf": 0.29}}, "Si_O_Si_bridges": 42, "oxygens_on_one_Si": 12, "O_O_bonds": 0}, "structure_from_the_learned_potentials": {"cell_angstrom": [10.5, 10.5, 31.0], "elements": "O O Si O O O O O O Si Si O Si Si Si O O O Si O O O Si O O O Si Si O O Si O O O Si O Si O O Si O O O O O Si O Si O Si Si O O Si Si Si O O O O O Si O O O O Si Si O O O O Hf O O Hf Hf O O Hf O O O Hf O O O O O O O O O Hf O O O Hf Hf O O Hf O Hf O O Hf O Hf O Hf O O O Hf O Hf Hf O O O O O Hf Hf O Hf Hf Hf Hf O O O O O O Hf O O O O Hf O O O O O Sc Tc O O Tc O O Sc O O O O Sc O O O O O O O O Tc O Tc Sc", "tags": "0111101110000010111110111110000101101110001000100110001101101110110101012112212111112221121122221122211112222121211112222211211211111122112222221111111111111111111111111111", "positions_angstrom": [[4.499, 5.243, 8.302], [1.243, 0.043, 11.313], [2.835, 4.604, 15.105], [1.852, 1.472, 16.165], [3.577, 9.769, 12.505], [5.368, 9.921, 8.132], [3.651, 3.233, 15.349], [1.064, 9.76, 13.932], [8.172, 4.336, 11.045], [0.792, 3.009, 8.953], [7.914, 2.068, 6.678], [8.447, 5.785, 8.812], [2.76, 0.124, 5.938], [0.438, 2.083, 6.168], [7.823, 5.72, 10.298], [2.792, 8.955, 5.525], [0.832, 6.138, 10.907], [8.667, 6.838, 11.102], [0.056, 4.24, 13.606], [6.218, 5.912, 10.256], [9.96, 5.643, 13.091], [0.823, 3.657, 5.783], [2.864, 0.068, 11.26], [6.247, 0.879, 10.146], [4.056, 0.795, 14.562], [8.109, 1.89, 11.709], [3.189, 3.086, 10.905], [3.788, 9.513, 8.326], [1.086, 4.467, 8.234], [6.609, 2.054, 5.673], [2.963, 7.455, 6.355], [3.6, 6.274, 10.543], [4.731, 3.863, 6.048], [4.591, 3.782, 10.438], [4.752, 5.311, 9.891], [4.02, 1.155, 5.52], [2.345, 5.918, 11.504], [6.02, 0.406, 12.711], [9.69, 5.273, 17.297], [8.201, 5.135, 7.355], [9.337, 1.757, 5.925], [6.716, 5.608, 6.786], [7.809, 0.1, 19.532], [8.079, 3.522, 7.382], [2.84, 0.066, 7.557], [6.01, 0.874, 8.548], [8.261, 9.94, 11.52], [5.057, 2.26, 6.206], [9.622, 5.495, 6.584], [9.108, 3.046, 11.245], [7.118, 0.577, 11.515], [3.342, 8.028, 7.832], [1.396, 0.926, 5.478], [5.08, 5.308, 6.773], [10.091, 6.68, 11.842], [3.419, 1.67, 15.756], [7.493, 1.018, 7.869], [0.008, 8.103, 12.429], [3.788, 5.854, 15.003], [1.676, 6.366, 6.372], [2.16, 2.751, 9.721], [3.984, 10.494, 18.048], [9.982, 2.86, 9.892], [4.261, 6.503, 5.975], [3.431, 9.84, 9.899], [10.215, 3.155, 12.456], [0.707, 5.04, 6.722], [4.785, 10.195, 13.565], [0.707, 1.94, 7.75], [2.513, 4.312, 11.77], [5.08, 1.998, 7.819], [3.423, 1.623, 11.533], [9.084, 4.74, 23.983], [5.697, 10.264, 21.891], [5.279, 8.916, 14.373], [3.832, 2.153, 25.089], [7.332, 2.154, 25.091], [1.753, 4.836, 16.339], [5.581, 6.102, 25.464], [1.897, 9.019, 20.081], [2.163, 10.398, 21.64], [5.483, 7.509, 21.226], [1.959, 7.635, 21.695], [8.974, 8.914, 20.0], [0.328, 8.876, 23.707], [9.085, 3.297, 25.513], [3.832, 8.875, 23.704], [2.342, 10.367, 18.365], [5.687, 2.28, 21.681], [3.836, 6.154, 23.505], [7.021, 2.932, 14.152], [9.162, 8.772, 17.657], [7.326, 8.874, 23.706], [9.076, 9.988, 23.99], [7.33, 6.155, 23.505], [9.077, 0.854, 25.463], [4.593, 0.054, 19.558], [0.269, 6.45, 21.417], [5.58, 9.992, 23.993], [7.336, 3.625, 23.697], [2.081, 3.295, 25.507], [0.149, 1.022, 21.444], [3.773, 2.569, 20.144], [8.087, 1.492, 18.091], [9.214, 4.973, 21.867], [0.332, 6.156, 23.504], [5.584, 4.742, 23.982], [5.581, 0.857, 25.47], [0.329, 7.399, 25.093], [8.995, 10.151, 21.803], [3.83, 7.4, 25.093], [0.253, 7.9, 19.853], [9.076, 8.543, 25.518], [5.58, 5.05, 21.912], [8.915, 3.81, 20.222], [3.459, 7.902, 19.702], [7.197, 6.511, 21.346], [0.33, 2.152, 25.087], [2.08, 6.1, 25.46], [3.834, 3.624, 23.695], [2.08, 0.853, 25.46], [0.328, 0.905, 23.504], [9.006, 7.516, 21.583], [7.272, 1.052, 21.341], [7.327, 7.399, 25.094], [2.369, 6.936, 12.811], [2.294, 3.885, 20.189], [2.08, 9.987, 23.988], [0.832, 1.335, 17.889], [3.75, 6.566, 21.371], [3.883, 5.158, 19.923], [8.99, 2.249, 21.526], [1.252, 2.531, 21.127], [7.188, 8.049, 15.969], [3.838, 0.905, 23.506], [2.08, 8.543, 25.516], [4.144, 0.962, 21.34], [9.599, 3.824, 14.908], [7.328, 0.905, 23.507], [0.332, 3.625, 23.693], [5.577, 8.546, 25.522], [2.084, 4.739, 23.982], [9.08, 6.102, 25.462], [5.583, 3.299, 25.508], [0.499, 7.305, 14.987], [0.268, 5.021, 19.783], [9.08, 9.589, 14.815], [10.102, 10.004, 12.267], [8.25, 9.328, 16.278], [9.686, 0.756, 17.044], [7.193, 5.395, 15.209], [0.792, 5.159, 17.797], [5.352, 6.72, 17.537], [2.876, 8.351, 15.188], [5.54, 3.83, 20.336], [7.333, 5.038, 19.974], [4.233, 1.334, 17.156], [9.711, 2.538, 18.791], [4.619, 9.181, 17.368], [4.833, 7.556, 15.852], [7.174, 0.171, 16.687], [0.216, 0.025, 19.681], [1.476, 6.657, 18.079], [1.568, 3.434, 18.314], [2.031, 5.083, 21.839], [7.202, 2.559, 19.653], [7.388, 7.822, 19.635], [1.585, 4.296, 14.053], [7.813, 3.85, 15.293], [7.493, 3.146, 16.86], [1.624, 8.138, 14.064], [5.388, 7.982, 18.929]]}, "structure_after_r2SCAN": {"cell_angstrom": [10.5, 10.5, 31.0], "elements": "O O Si O O O O O O Si Si O Si Si Si O O O Si O O O Si O O O Si Si O O Si O O O Si O Si O O Si O O O O O Si O Si O Si Si O O Si Si Si O O O O O Si O O O O Si Si O O O O Hf O O Hf Hf O O Hf O O O Hf O O O O O O O O O Hf O O O Hf Hf O O Hf O Hf O O Hf O Hf O Hf O O O Hf O Hf Hf O O O O O Hf Hf O Hf Hf Hf Hf O O O O O O Hf O O O O Hf O O O O O Sc Tc O O Tc O O Sc O O O O Sc O O O O O O O O Tc O Tc Sc", "tags": "0111101110000010111110111110000101101110001000100110001101101110110101012112212111112221121122221122211112222121211112222211211211111122112222221111111111111111111111111111", "positions_angstrom": [[4.499, 5.243, 8.302], [1.294, 0.04, 11.37], [2.801, 4.473, 15.105], [2.022, 1.329, 16.166], [3.636, 9.718, 12.492], [5.368, 9.921, 8.132], [3.694, 3.15, 15.311], [1.184, 9.729, 13.945], [8.222, 4.374, 11.071], [0.792, 3.009, 8.953], [7.914, 2.068, 6.678], [8.447, 5.785, 8.812], [2.76, 0.124, 5.938], [0.438, 2.083, 6.168], [7.857, 5.741, 10.306], [2.792, 8.955, 5.525], [0.888, 6.136, 10.896], [8.721, 6.859, 11.101], [0.08, 4.192, 13.554], [6.248, 5.896, 10.27], [10.013, 5.61, 13.058], [0.823, 3.657, 5.783], [2.91, 0.047, 11.27], [6.254, 0.828, 10.141], [4.203, 0.706, 14.545], [8.037, 1.933, 11.656], [3.222, 3.059, 10.876], [3.788, 9.513, 8.326], [1.086, 4.467, 8.234], [6.609, 2.054, 5.673], [2.963, 7.455, 6.355], [3.649, 6.267, 10.542], [4.731, 3.863, 6.048], [4.62, 3.76, 10.403], [4.787, 5.299, 9.884], [4.02, 1.155, 5.52], [2.397, 5.897, 11.494], [6.098, 0.302, 12.693], [9.718, 5.216, 17.395], [8.201, 5.135, 7.355], [9.337, 1.757, 5.925], [6.716, 5.608, 6.786], [8.114, 0.004, 19.485], [8.079, 3.522, 7.382], [2.84, 0.066, 7.557], [6.01, 0.874, 8.548], [8.371, 9.984, 11.512], [5.057, 2.26, 6.206], [9.622, 5.495, 6.584], [9.096, 3.038, 11.222], [7.162, 0.551, 11.489], [3.342, 8.028, 7.832], [1.396, 0.926, 5.478], [5.08, 5.308, 6.773], [10.149, 6.676, 11.83], [3.566, 1.579, 15.731], [7.493, 1.018, 7.869], [0.097, 8.075, 12.454], [3.67, 5.778, 15.174], [1.676, 6.366, 6.372], [2.156, 2.725, 9.724], [4.232, 10.447, 18.011], [9.972, 2.862, 9.873], [4.261, 6.503, 5.975], [3.432, 9.815, 9.898], [10.194, 3.087, 12.447], [0.707, 5.04, 6.722], [4.872, 10.089, 13.534], [0.707, 1.94, 7.75], [2.556, 4.29, 11.74], [5.08, 1.998, 7.819], [3.481, 1.599, 11.507], [9.392, 4.679, 23.942], [6.003, 10.166, 21.845], [5.338, 8.784, 14.321], [4.14, 2.092, 25.048], [7.64, 2.093, 25.05], [1.551, 4.532, 16.221], [5.89, 6.041, 25.422], [2.187, 8.922, 20.038], [2.448, 10.355, 21.589], [5.774, 7.434, 21.141], [2.259, 7.571, 21.663], [9.276, 8.816, 19.935], [0.636, 8.815, 23.666], [9.393, 3.237, 25.472], [4.14, 8.815, 23.663], [2.614, 10.324, 18.392], [5.978, 2.183, 21.645], [4.144, 6.093, 23.464], [7.046, 3.0, 14.072], [9.412, 8.656, 17.524], [7.635, 8.814, 23.664], [9.385, 9.927, 23.949], [7.638, 6.095, 23.464], [9.386, 0.793, 25.422], [4.92, -0.009, 19.492], [0.569, 6.382, 21.385], [5.888, 9.931, 23.952], [7.645, 3.564, 23.656], [2.389, 3.234, 25.465], [0.444, 0.916, 21.415], [4.014, 2.467, 20.177], [8.313, 1.398, 18.048], [9.538, 4.899, 21.822], [0.641, 6.095, 23.462], [5.893, 4.681, 23.941], [5.889, 0.796, 25.428], [0.637, 7.338, 25.052], [9.295, 10.065, 21.753], [4.139, 7.339, 25.052], [0.567, 7.784, 19.774], [9.384, 8.483, 25.476], [5.868, 4.996, 21.867], [9.217, 3.693, 20.21], [3.732, 7.801, 19.637], [7.495, 6.432, 21.289], [0.639, 2.092, 25.046], [2.388, 6.039, 25.418], [4.143, 3.563, 23.654], [2.389, 0.792, 25.419], [0.636, 0.844, 23.463], [9.313, 7.444, 21.527], [7.568, 0.952, 21.298], [7.635, 7.339, 25.053], [2.444, 6.861, 12.839], [2.59, 3.808, 20.103], [2.388, 9.926, 23.947], [1.041, 1.26, 17.9], [4.057, 6.469, 21.316], [4.197, 5.066, 19.864], [9.265, 2.143, 21.495], [1.333, 2.497, 20.864], [7.448, 7.988, 15.804], [4.146, 0.844, 23.465], [2.388, 8.482, 25.475], [4.449, 0.852, 21.312], [9.614, 3.834, 14.887], [7.636, 0.845, 23.466], [0.641, 3.564, 23.652], [5.886, 8.486, 25.481], [2.392, 4.678, 23.941], [9.389, 6.041, 25.42], [5.891, 3.239, 25.467], [0.57, 7.272, 14.984], [0.544, 4.965, 19.712], [9.246, 9.67, 14.696], [10.173, 9.985, 12.34], [8.482, 9.259, 16.179], [9.906, 0.653, 17.032], [7.191, 5.35, 15.326], [0.853, 5.038, 17.761], [5.614, 6.699, 17.465], [2.957, 8.314, 15.204], [5.832, 3.734, 20.314], [7.639, 4.931, 19.96], [4.438, 1.288, 17.108], [9.926, 2.533, 18.652], [4.808, 9.124, 17.306], [4.884, 7.485, 15.849], [7.377, 0.041, 16.706], [0.463, -0.08, 19.64], [1.609, 6.521, 17.843], [1.84, 3.368, 18.258], [2.327, 4.991, 21.77], [7.479, 2.458, 19.633], [7.687, 7.729, 19.577], [1.621, 4.189, 13.969], [7.837, 3.82, 15.279], [7.574, 2.983, 16.783], [1.71, 8.1, 14.074], [5.669, 7.949, 18.87]]}, "run_times": ["melt and quench of 2 cells with the learned potential PET-MAD, 64 runs (172 atoms): 2,296 to 7,483 s each on 4 vCPUs (AMD EPYC, Intel Xeon).", "r²SCAN relaxation, 128 runs (172 atoms): 174 to 1,281 s each on 16 vCPUs (AMD EPYC, Intel Xeon).", "HSE06 single point, 4 runs (172 atoms): 741 to 2,002 s each on 16 vCPUs (AMD EPYC, Intel Xeon)."]}